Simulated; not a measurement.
{"formula": "La6OsO12", "space_group": "R-3", "property": "effective masses", "method": {"name": "r²SCAN without spin–orbit coupling or phonons, as the bare bands' conductivity masses, averaged over each edge's carriers at 300 K", "program": "The DFT code and BoltzTraP2 26.3.1"}, "notes": ["A carrier's mass is the harmonic mean over directions.", "The distance to the next band is the least at one k-point, among the states within 0.1 eV of the edge.", "The masses are averaged over magnetic domains.", "A density-of-states mass is that of one band with both spins which would hold as many carriers.", "Spin–orbit coupling on its heavy atoms can change the masses markedly.", "The moments are held in their order, which a real crystal may have lost at 300 K. Another order, even of nearly the same energy, can halve or double a heavy mass.", "Coordinates of k are in the reciprocal axes of the conventional cell.", "The remaining notes are on the crystal's structure and ground state.", "The magnetic orders were compared without spin–orbit coupling, which is strong on Os, and can change which is lowest.", "r²SCAN can choose the wrong magnetic order, or give one to a crystal that really has none."], "caution": "Some of these results are doubtful; see the notes after them.", "structure": {"cell": {"a": 10.306, "c": 9.927}, "sites": [["La", "18f", 0.0478, 0.2557, 0.649], ["Os", "3a", 0, 0, 0], ["O", "18f", 0.0374, 0.2279, 0.4048], ["O", "18f", 0.0411, 0.1761, 0.8944]], "relaxed_in": "r²SCAN", "starting_structure": "a calculated one from the Open Quantum Materials Database"}, "values": {"electron_mass_mₑ": 22, "electron_masses_by_direction_mₑ": {"in the ab plane": 29, "along c": 15}, "electron_density_of_states_mass_mₑ": 7.4, "effective_density_of_conduction_states_at_300_K_per_cm3": 5.1e+20, "conduction_bottom_at": "zone-boundary point k = (0, 1, 0.5)", "distance_to_the_next_conduction_band_of_its_spin_eV": 3.19, "distance_to_the_conduction_bottom_of_the_other_spin_eV": 0.59, "hole_mass_mₑ": 8.9, "hole_masses_by_direction_mₑ": {"in the ab plane": 8.8, "along c": 9.2}, "hole_density_of_states_mass_mₑ": 5.6, "effective_density_of_valence_states_at_300_K_per_cm3": 3.3e+20, "valence_top_at": "near k = (0.55, 0.04, 0.23)", "distance_to_the_next_valence_band_of_its_spin_eV": 0.0, "distance_to_the_valence_top_of_the_other_spin_eV": 1.16}, "ground_state": {"method": "r²SCAN", "program": "dft", "energy_above_hull_meV_per_atom": 3, "magnetic_order": "ferromagnetic", "kind_of_order_is_decided_in_this_method": false}, "notes_on_the_results": {"notes": ["The gap of these bands, 0.32 eV, is well under HSE06's, 1.49, but HSE06 can overstate the gaps of such compounds, so either may be the nearer.", "The real crystal may be a metal, without these band edges.", "The remaining notes are on the crystal's structure and ground state.", "The magnetic order is undecided, since the lowest states are too close to rank with confidence.", "A distortion to a lower symmetry strains the crystal by up to 0.5% and shifts atoms by up to 0.05 Å, which is averaged out in the structure that is given.", "Without a U, the gap in r²SCAN of a compound with moments on an open d shell can be several times too narrow."], "on_the_method": {"known_error": "We have no test on magnets or on bands as narrow as its electrons' and holes', whose masses depend strongly on the functional, and whose real carriers often hop as small polarons."}}, "run_times": {"this_property": ["r²SCAN single point with band energies, 5 runs (19 atoms, 144 k-points, spin-polarised): from 28 s (bands at 1 k-point) to 77 s (bands at 320 k-points) on 16 vCPUs (AMD EPYC), summing to 4.5 min.", "BoltzTraP2, band interpolation and Boltzmann transport (19 atoms, 3 bands, 359 irreducible k-points): 3 s on 4 vCPUs (Intel Xeon).", "Together these used 72 vCPU-minutes."]}}